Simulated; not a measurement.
{"formula": "Hf3ZrS8", "space_group": "R-3m", "property": "point defect", "of": {"defect": "Fe on Hf's site"}, "method": {"name": "r²SCAN+rVV10 supercell at one k-point, searched from several starting structures in PBEsol, corrected for its size, and set against HSE06's band edges", "program": "VASP 6.6.1, with our DFT code for the band edges and the permittivity, and pydefect 0.10.1 for the correction", "known_error": "Twenty-nine levels of Ti to Cu, nearly all in tetrahedral semiconductors, were 0.2 eV from measured ones on average, but both in gaps of over 3.5 eV were 0.8 too high; formation energies were 0.5 eV off for Schottky and Frenkel pairs, nearly all in halides, and a like calculation of neutral oxygen vacancies was 0.8 eV off."}, "notes": ["Charges from +2 to −4 were calculated, in a supercell of 48 atoms whose images lie 10.3 Å apart. There, at one mean-value k-point, away from Γ, VASP relaxed 34 defect structures with PBEsol, and then, with r²SCAN+rVV10, the best at each charge that the defect held. A relaxation stops, often at its first step in the second functional, once it is predicted to gain under 4 meV more in the first or 8 meV in the second, and that gain is counted. One that runs out of steps may have up to 50 meV left. The size correction (after Kumagai and Oba) uses a static permittivity of 5 to 38 by axis.", "The remaining notes are on the crystal's structure and ground state.", "The gap in r²SCAN+rVV10 is typically 20 to 30% too narrow, by our tests."], "caution": "Some of these results are doubtful; see the notes after them.", "structure": {"cell": {"a": 7.289, "c": 18.011}, "sites": [["Hf", "9d", 0.5, 0, 0.5], ["Zr", "3b", 0, 0, 0.5], ["S", "6c", 0, 0, 0.2463], ["S", "18h", 0.1653, 0.8347, 0.0868]], "relaxed_in": "r²SCAN+rVV10", "starting_structure": "a calculated one from the Alexandria database"}, "values": {"host_band_gap_eV": 1.7, "stable_charges": [1, 0, -1, -2], "transition_levels": [{"charges": "+1/0", "above_valence_band_eV": 0.38, "below_conduction_band_eV": 1.32}, {"charges": "0/-1", "above_valence_band_eV": 0.58, "below_conduction_band_eV": 1.12}, {"charges": "-1/-2", "above_valence_band_eV": 1.51, "below_conduction_band_eV": 0.19}], "formation_energy_with_fermi_level_at_valence_band_top_eV": {"+1": 1.37, "0": 1.75, "-1": 2.34, "-2": 3.85}, "formation_energy_with_fermi_level_in_mid_gap_eV": 1.49, "growth_for_these_energies": {"favours_the_defect": "most", "chemical_potentials_from_elements_at_0_K_eV": {"Fe": -0.44, "Hf": -4.15}, "in_equilibrium_with": ["the phases into which the crystal would decompose, in its place", "solid HfS₂ from the Materials Project", "solid FeS₂ from the Materials Project"]}, "unpaired_electrons": {"+1": 3, "0": null, "-1": 5, "-2": 4}, "capture_of_a_carrier": {"charge_before": 1, "captures": "electron", "zero_phonon_line_eV": 1.32, "relaxation_energy_eV": 0.28, "mean_phonon_energy_meV": 33, "huang_rhys_factor": 8.4, "classical_barrier_to_nonradiative_capture_eV": 0.95, "emission_peak_if_radiative_eV": 1.04, "emission_width_at_300_K_eV": 0.3}}, "ground_state": {"method": "r²SCAN+rVV10", "program": "our DFT code", "energy_above_hull_meV_per_atom": 8, "magnetic_order": "none"}, "notes_on_the_results": {"notes": ["Aligned by the mean electrostatic potential, HSE06's valence-band top lies 0.31 eV below r²SCAN+rVV10's, and its conduction-band bottom 0.18 eV above r²SCAN+rVV10's, whose gap is 1.21 eV with the supercell's settings. These values leave out spin–orbit coupling, which hardly changes the ground state's gap. Unless it is said below, a deep level stays put while those edges move, so its depth changes by that edge's shift.", "At a charge of −2, with four unpaired electrons and 90% of the atoms' spin on one Fe, it has 6 S at 2.49 to 2.56 Å, where Hf had 6 S at 2.54 Å. At a charge of −1, with five unpaired electrons and 84% of the atoms' spin on one Fe, it has 6 S at 2.50 Å, where Hf had 6 S at 2.54 Å. At a charge of 0, with two unpaired electrons and 90% of the atoms' spin on one Fe, it has 6 S at 2.36 to 2.38 Å, where Hf had 6 S at 2.54 Å. At a charge of +1, with three unpaired electrons and 92% of the atoms' spin on one Fe, it has 6 S at 2.34 to 2.40 Å, where Hf had 6 S at 2.54 Å.", "These energies put the crystal 8 meV per atom above its competing phases of other formulas, which is within the functional's error, so it is taken as level with them, which narrows the chemical potentials' range or fixes them.", "At a charge of +1 the defect can capture an electron from the conduction-band bottom, which frees 1.32 eV. The atoms then move, by 1.5 amu^½ Å in mass-weighted distance, and give 0.28 eV to phonons, so the emission peaks at 1.04 eV. Of that relaxation, 0.16 eV is the correction for the cell's size, mostly for the ions' polarisation beyond it. The motion and its forces are only those within the cell. By the forces that set off that motion, the phonons' mean energy is 33 meV, and so the Huang–Rhys factor is 8.4. That makes the band 0.23 eV wide at half its height in the cold, and 0.30 eV at 300 K. The two states' parabolas cross 0.95 eV up, which is the classical barrier to capture without light. Any error in HSE06's gap passes into these energies. Stiff modes rule the phonons' mean energy, so the Huang–Rhys factor is a lower bound. This isn't the light of a transition within Fe's own d or f shells, which wasn't calculated. In our tests in GaN, this method's emission peaks were 0.15 to 0.9 eV too low.", "Where Fe has a partly filled d or f shell, its levels are less sure, since r²SCAN misplaces such a shell. The spin isn't settled, since with four unpaired electrons the charge of 0 lies only about 0.01 eV higher than with two. That near the conduction-band bottom, and at so high a charge, (−1/−2) may not lie in the gap at all, given the error of the correction for the cell's size.", "The charge 0 is stable by only 0.10 eV, which is within this method's error, so it may not be stable at all. Only the nearest neighbours are listed, so longer bonds may be left out."]}, "run_times": {"this_property": ["Our DFT code, r²SCAN single point, 2 runs (12 atoms): 9 s (50 k-points) and 12 s (5×5×5 k-mesh) on 4 vCPUs (AMD EPYC).", "Our DFT code, r²SCAN single point with band energies, 2 runs (12 atoms, 50 k-points): 11 s (bands at 11 k-points) and 16 s (bands at 33 k-points) on 4 vCPUs (AMD EPYC).", "Our DFT code, HSE06 single point with band energies (12 atoms, 4×4×4 k-mesh, bands at 1 k-point): 67 s on 16 vCPUs (AMD EPYC).", "Our DFT code, r²SCAN single point with band energies (12 atoms, 4×4×4 k-mesh, bands at 4 k-points): 7 s on 4 vCPUs (AMD EPYC).", "Our DFT code, r²SCAN DFPT Γ-point phonons, permittivity and Born charges with their ground state (12 atoms, 108 k-points, 6×6×6 k-mesh for the density and further k-points of its own for the field's response): 78 s on 16 vCPUs (AMD EPYC).", "pydefect, finite-size charge corrections, 38 runs: 2 to 4 s each on 4 vCPUs, summing to 1.9 min.", "Its runs, timed or not, include those on the perfect crystal, and any on an element, but not those behind its hull of competing phases."]}}